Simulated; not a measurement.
{"formula": "TiO2", "space_group": "P4_2/mnm", "property": "point defect", "of": {"defect": "B on Ti's site"}, "method": {"name": "DD-RSH-CAM supercell at one k-point, with the atoms relaxed from where r²SCAN left them after a search in PBEsol, and corrected for its size, with r²SCAN's changes of energy in a larger supercell of 192 atoms", "program": "VASP 6.6.1, with our DFT code for the band gap and the permittivities, and pydefect 0.10.1 for the correction", "known_error": "This sort of defect wasn't checked systematically, but donors' levels deeper than 0.1 eV were 0.4 eV from measured ones on average, and anion vacancies' 0.2 eV; those tests had no larger supercell and no relaxation in the hybrid. This method failed a later check on impurities of many sorts, though it would have passed without the cases in Ge. It missed 6 of 24 measured levels, and we allowed at most a fifth. With each missed one put at a band edge, it was off by 19% of the gap on average, and a guess of mid-gap by 28%. That leaves out 82 more, which it hadn't settled or hadn't been run for. Of the 17 in hosts other than Ge it missed 3, and was off by 14%, against that guess's 25%."}, "notes": ["Charges from +3 to −1 were calculated, in a supercell of 78 atoms whose images lie 9.7 Å apart. There, at one mean-value k-point, away from Γ, VASP relaxed 25 defect structures with PBEsol, and then, with r²SCAN, the best at each charge that the defect held. A relaxation stops, often at its first step in the second functional, once it is predicted to gain under 4 meV more in the first or 8 meV in the second, and that gain is counted. One that runs out of steps may have up to 50 meV left. The size correction (after Kumagai and Oba) uses a static permittivity of over 200.", "This B has no valence electron left to give once the defect's charge is −1, so at +3 the further holes are on the host's atoms. Only the nearest neighbours are listed, so longer bonds may be left out.", "The remaining notes are on the crystal's structure and ground state.", "A real form can lie above another if it is made at high pressure or temperature. DFT can also misrank two forms, as r²SCAN puts rutile above anatase, and hcp Co above bcc.", "The gap in r²SCAN is typically 20 to 30% too narrow, by our tests."], "structure": {"cell": {"a": 4.597, "c": 2.954}, "sites": [["Ti", "2a", 0, 0, 0], ["O", "4f", 0.3046, 0.3046, 0]], "relaxed_in": "r²SCAN", "starting_structure": "a measured one from the Crystallography Open Database"}, "values": {"host_band_gap_eV": 4.07, "stable_charges": [3, 2, -1], "transition_levels": [{"charges": "+3/+2", "above_valence_band_eV": 1.29, "below_conduction_band_eV": 2.78}, {"charges": "+2/-1", "above_valence_band_eV": 1.34, "below_conduction_band_eV": 2.73}]}, "ground_state": {"method": "r²SCAN", "program": "our DFT code", "energy_above_hull_meV_per_atom": 14, "magnetic_order": "none"}, "notes_on_the_results": {"notes": ["VASP then relaxed the perfect cell and five of the defect's structures in DD-RSH-CAM, on the same lattice. The perfect cell's atoms moved by up to 0.01 Å, which gained 0.06 eV, and the defect's structures were given the same moves beforehand. The valence-band top is the perfect cell's highest level, moved by r²SCAN's step from its k-point to the true top. The gap of 4.07 eV is DD-RSH-CAM's by our DFT code on r²SCAN's structure, plus the 0.02 eV by which relaxing widened it at the cell's k-point. DD-RSH-CAM's share of exact exchange falls from 100% at short range to 14% at long range, which is the inverse of the crystal's electronic permittivity, and is half way between at 0.3 Å. Where a band edge is made of d levels whose shell isn't full, DD-RSH-CAM's gap can be far too wide: by 1 to 3 eV in the monoxides from MnO to NiO (Liu et al., 2020, J. Phys.: Condens. Matter 32, 015502). In our tests it is 0.7 eV too wide in TiO₂, whose shell is empty, and in LiCoO₂, whose cobalt has no moment, it is 6.5 eV where HSE06 gives 4.2.", "With r²SCAN, VASP also relaxed the states that are stable or nearly so in a larger supercell, of 192 atoms whose images lie 13.0 Å apart, and corrected them likewise. That changed their energies by +0.25 eV at +3, +0.05 eV at +2, +0.08 eV at +1 and −0.02 eV at −1. DD-RSH-CAM wasn't run in that cell, and its energies at those charges are given the same changes.", "As the Fermi level rises through the gap, the defect's charge goes from +3 to +2, then −1. (+3/+2) lies 1.29 eV above the valence-band top and 2.78 eV below the conduction-band bottom. (+2/−1) lies 1.34 eV above the valence-band top and 2.73 eV below the conduction-band bottom. It takes more than one electron at once (negative U), and there the charge +1 lies 0.96 eV higher and 0 lies 0.79 eV higher.", "Counting from the valence-band top, the study from r²SCAN's energies, in HSE06's gap of 3.4 eV, has (+3/−1) at 0.75 eV. That puts (+3/−1) 2.63 eV below HSE06's conduction-band bottom.", "At a charge of −1, it has 3 O at 1.39 Å, where Ti had 6 O at 1.94 to 1.99 Å (of which 3 O are now 2.91 to 2.99 Å away), and lies 1.1 Å off the site. At a charge of +2, with one unpaired electron and 87% of the atoms' spin on two O, it has 4 O at 1.45 to 1.60 Å, where Ti had 6 O at 1.94 to 1.99 Å (of which 2 O are now 2.42 to 2.81 Å away), and lies 0.9 Å off the site, and one O atom has moved 1.7 Å towards the defect's site, and two O have formed a bond of 1.30 Å. At a charge of +3, it has 4 O at 1.41 to 1.87 Å, where Ti had 6 O at 1.94 to 1.99 Å (of which 2 O are now 2.59 to 2.66 Å away), and lies 1.0 Å off the site, and one O atom has moved 1.8 Å off its site, and two O have formed a bond of 1.39 Å.", "The defect's own relaxation in DD-RSH-CAM gained 0.12 eV at +3, 0.11 eV at +2, 0.08 eV at +1, 0.15 eV at 0 and 0.08 eV at −1.", "The functionals r²SCAN, HSE06 and DD-RSH-CAM agree that this defect can turn positive (a donor level) or negative (an acceptor level), but not on its charges: in r²SCAN and HSE06 it is stable at a charge of +3 and −1; in DD-RSH-CAM at +3, +2 and −1. A level counts here however deep it is, and needn't dope the crystal. Further charges may be stable in r²SCAN and HSE06. The one level that can be compared is (+3/−1): r²SCAN and HSE06 put it 22% and 28% of the way up their gaps, and differ by 6% of the gap. These results aren't independent: each hybrid starts from r²SCAN's structures and spins and tries no other charge, and r²SCAN takes HSE06's band edges.", "Across a series of dopants on Ti's site in this crystal, r²SCAN, HSE06 and DD-RSH-CAM mostly agree on the trend of the levels that all three give as values. Among 10 dopants, 41 pairs of those levels have the same charges and lie at least 5% of the gap apart in some functional, and all three put 37 of these pairs in the same order. That leaves out any level that one of them doesn't settle, on which they may agree less. On whether a dopant can turn positive, negative, both or neither anywhere in the gap, they agree for 12 of the 13 whose stable charges all three give.", "The remaining notes are on the crystal's structure and ground state.", "The crystal lies 14 meV per atom above another structure of this formula, a measured one (COD 7206075) in space group I4_1/amd."]}, "run_times": {"this_property": ["Our DFT code, r²SCAN DFPT permittivity and Born charges with their ground state (6 atoms, 216 k-points, further k-points of its own for the field's response): 11 s on 4 vCPUs (AMD EPYC).", "Our DFT code, RPA@r²SCAN dielectric matrix at one q-point with its ground state (6 atoms, 8 k-points, 560 empty bands, 150 eV screening cutoff): 6 s on 4 vCPUs (AMD EPYC).", "Our DFT code, DD-RSH-CAM single point (6 atoms, 200 k-points): 11 s on 16 vCPUs (AMD EPYC).", "Our DFT code, DD-RSH-CAM's screened stand-in single point with band energies (6 atoms, 200 k-points, bands at 3 k-points): 23 s on 16 vCPUs (AMD EPYC).", "Our DFT code, r²SCAN single point (6 atoms, 144 k-points): 5 s on 4 vCPUs (AMD EPYC).", "Our DFT code, HSE06 single point with band energies (6 atoms, 200 k-points, bands at 3 k-points): 17 s on 16 vCPUs (AMD EPYC).", "Our DFT code, r²SCAN single point with band energies (6 atoms, 490 k-points, bands at 4 k-points): 9 s on 4 vCPUs (Intel Xeon).", "Our DFT code, r²SCAN DFPT Γ-point phonons, permittivity and Born charges with their ground state (6 atoms, 216 k-points, further k-points of its own for the field's response): 23 s on 4 vCPUs (AMD EPYC).", "Our DFT code, r²SCAN DFPT Γ-point phonons with their ground state (6 atoms, 882 k-points): 14 s on 16 vCPUs (AMD EPYC).", "pydefect, finite-size charge corrections, 44 runs: 1 to 3 s each on 4 vCPUs, summing to 1.7 min.", "Its runs, timed or not, include those on the perfect crystal, and the semilocal search for the defect's structures."]}}